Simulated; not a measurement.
{"formula": "CePd2Si2", "space_group": "I4/mmm", "property": "plasma frequency and Fermi velocity", "method": {"name": "r²SCAN", "program": "The DFT code and BoltzTraP2 26.3.1", "known_error": "In our tests on 28 metals, its plasma frequencies missed the measured ones by 13% in the median and were mostly too high, most of all in the magnets Fe and FeSn, at 1.7 and 2.6 times the measured."}, "notes": ["BoltzTraP2 interpolated the bands from 1417 irreducible k-points. The sums over the Fermi surface are at 300 K, without spin–orbit coupling, averaged over magnetic domains. The plasma frequency is Drude's, unscreened. All electrons are taken to have one mean free path λ, which isn't calculated. Correlations that make electrons heavier are left out.", "These are the figures of the magnetic order that is given, and can change much with that order.", "Where Ce's 4f states lie at the Fermi level, their correlation can make the real velocity and plasma frequency far lower.", "The remaining notes are on the crystal's structure and ground state.", "r²SCAN leaves the 4f electron of trivalent Ce at the Fermi level, which can make an insulator a metal. A partly filled 4f shell has several states in r²SCAN, and a calculation can end in one that is up to 0.1 eV per atom above the lowest.", "r²SCAN can give a metal moments that are too large, or that the real one lacks, and can choose the wrong order."], "caution": "The crystal's structure or ground state is in some doubt; see the notes after the results.", "values": {"plasma_frequency_eV": 3.71, "rms_fermi_velocity_1e5_m_per_s": 3.84, "resistivity_times_mean_free_path_1e-16_ohm_m2": 15.2, "lowest_plasma_frequency_eV": 3.43, "highest_plasma_frequency_eV": 4.22, "resistivity_times_mean_free_path_along_best_axis_1e-16_ohm_m2": 11.5, "resistivity_times_mean_free_path_along_worst_axis_1e-16_ohm_m2": 18.1}, "structure": {"cell": {"a": 4.232, "c": 9.909}, "sites": [["Ce", "2a", 0, 0, 0], ["Pd", "4d", 0, 0.5, 0.25], ["Si", "4e", 0, 0, 0.3809]], "relaxed_in": "r²SCAN", "starting_structure": "a calculated one from the Materials Project"}, "ground_state": {"method": "r²SCAN", "program": "dft", "energy_above_hull_meV_per_atom": 0, "magnetic_order": "antiferromagnetic"}, "notes_on_the_results": {"notes": ["The plasma frequency is 3.43 eV in the ab plane and 4.22 along c, with a root mean square of 3.71.", "The resistivity times λ is 18.1 × 10⁻¹⁶ Ω m² in the ab plane and 11.5 along c, with a harmonic mean of 15.2.", "The remaining notes are on the crystal's structure and ground state.", "Learned potentials relaxed some other structures of this formula and put them higher, and DFT didn't calculate them, so one may still be lower."]}, "run_times": {"this_property": ["r²SCAN single point with band energies, 9 runs (10 atoms, 576 k-points, spin-polarised): from 55 s (bands at 511 k-points) to 84 s (bands at 320 k-points) on 16 vCPUs (AMD EPYC), summing to 11 min.", "BoltzTraP2, band interpolation and Boltzmann transport, 4 runs (10 atoms, 16 bands): from 6 s (215 irreducible k-points) to 13 s (1,417 irreducible k-points) on 4 vCPUs (AMD EPYC), summing to 33 s.", "Together these used 3.0 vCPU-hours."]}}